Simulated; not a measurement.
{"formula": "La3NbO7", "space_group": "Cmcm", "property": "infrared spectrum", "method": {"name": "r²SCAN, from the harmonic vibrations at Γ and the Born charges", "program": "dft", "known_error": "In our tests of r²SCAN on 200 measured infrared and Raman lines of 41 crystals, half of the frequencies were within 1.6% and nine in ten within 7%, soft ones worst, but no intensity was compared with a measurement."}, "notes": ["By symmetry, the optical modes are 8Ag + 8B1g + 5B2g + 6B3g, seen in Raman spectra alone; 9B1u + 11B2u + 9B3u, seen in infrared spectra alone; and 7Au, seen in neither.", "The lines are at their harmonic, transverse frequencies, and a negative one is imaginary. Stability away from Γ wasn't calculated. Only some are described one by one, mostly the strongest. Intensities are areas, averaged over directions and for a mole of the formula as it's written. A relative one has the largest as 100, and is null where symmetry forbids the line. Brackets give the direction of the field that is absorbed. Only the main shares of the kinetic energy are given. A line with no motion named may still stretch bonds.", "The remaining notes are on the crystal's structure and ground state.", "A measured crystal that otherwise matches it is reported with a distortion to a lower symmetry, which the calculated one lacks.", "In a wide-gap oxide of Ti, V, Nb, Ta, Mo or W, the gap in r²SCAN is typically 0 to 15% below the measured edge of absorption, by our tests."], "caution": "Some of these results are doubtful; see the notes after them.", "structure": {"cell": {"a": 11.194, "b": 7.56, "c": 7.785}, "sites": [["La", "4a", 0, 0, 0], ["La", "8g", 0.2257, 0.3004, 0.25], ["Nb", "4b", 0, 0.5, 0], ["O", "4c", 0, 0.435, 0.25], ["O", "8g", 0.1301, 0.0254, 0.25], ["O", "16h", 0.1244, 0.3149, 0.534]], "relaxed_in": "r²SCAN", "starting_structure": "a calculated one from the Materials Project"}, "values": {"infrared_active_lines": 29, "strongest_line_cm-1": null, "as_calculated_for_the_unstable_structure": {"strongest_line_cm-1": 199, "its_intensity_km_per_mol": 3016, "total_intensity_km_per_mol": 14684, "highest_polar_longitudinal_frequency_cm-1": 669, "lines": [{"frequency_cm-1": -51, "symmetry": "B1u (∥ c)", "relative_intensity": 9, "raman_active": false, "kinetic_energy": "La 76%, O 19%"}, {"frequency_cm-1": -30, "symmetry": "B2u (∥ b)", "relative_intensity": 27, "raman_active": false, "kinetic_energy": "La 67%, O 30%"}, {"frequency_cm-1": 151, "symmetry": "B3u (∥ a)", "relative_intensity": 38, "raman_active": false, "kinetic_energy": "O 50%, La 41%"}, {"frequency_cm-1": 199, "symmetry": "B1u (∥ c)", "relative_intensity": 100, "raman_active": false, "kinetic_energy": "O 59%, La 22%, Nb 20%"}, {"frequency_cm-1": 269, "symmetry": "B2u (∥ b)", "relative_intensity": 18, "raman_active": false, "kinetic_energy": "Nb 66%, O 25%"}, {"frequency_cm-1": 272, "symmetry": "B3u (∥ a)", "relative_intensity": 54, "raman_active": false, "kinetic_energy": "O 63%, La 34%"}, {"frequency_cm-1": 340, "symmetry": "B2u (∥ b)", "relative_intensity": 64, "raman_active": false, "kinetic_energy": "O 64%, Nb 28%"}, {"frequency_cm-1": 425, "symmetry": "B3u (∥ a)", "relative_intensity": 21, "raman_active": false, "kinetic_energy": "O 93%", "motion": "stretches Nb–O"}, {"frequency_cm-1": 546, "symmetry": "B1u (∥ c)", "relative_intensity": 18, "raman_active": false, "kinetic_energy": "O 100%", "motion": "stretches Nb–O"}, {"frequency_cm-1": 809, "symmetry": "B3g", "relative_intensity": null, "raman_active": true, "kinetic_energy": "O 100%", "motion": "stretches Nb–O"}], "all_absorbing_lines_cm-1": [-51, -30, 69, 84, 84, 120, 131, 136, 151, 185, 190, 199, 238, 258, 262, 269, 272, 299, 322, 340, 357, 396, 414, 423, 425, 429, 522, 528, 546], "their_relative_intensities": [9, 27, 17, 2, 14, 2, 0, 4, 38, 3, 0, 100, 0, 1, 4, 18, 54, 17, 16, 64, 14, 9, 1, 7, 21, 7, 11, 10, 18]}}, "ground_state": {"method": "r²SCAN", "program": "dft", "energy_above_hull_meV_per_atom": 0, "magnetic_order": "none"}, "notes_on_the_results": {"notes": ["No line or strength counts as a value, since the structure is unstable.", "The Born charges, as means over directions and each element's atoms, are 4.25 for La, 7.19 for Nb and −2.85 for O.", "An imaginary frequency means that in r²SCAN the crystal would distort along that vibration. Moving the atoms along the vibration at 51i cm⁻¹ would lower the space group to Cmc2_1."]}, "run_times": {"this_property": ["r²SCAN DFPT Γ-point phonons, permittivity and Born charges with their ground state (22 atoms, 36 k-points, 192-point k-mesh for the field's response in a reduced basis): 7.5 min on 16 vCPUs (AMD EPYC)."]}}